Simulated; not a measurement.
{"formula": "RhSb2", "space_group": "P2_1/c", "property": "surface energy and work function", "of": {"face": "(0 1 0)", "termination": "Sb, with Rh at 0.90 Å beneath it as cut"}, "method": {"name": "r²SCAN on a slab", "program": "dft", "known_error": "In our r²SCAN tests, work functions were 0.2 eV too low on average and up to 0.7 (37 faces of 16 crystals), and five elements' mean surface energies within 21% of measurement; compounds' are untested."}, "notes": ["The surface stress is rough: in our test on one face of a metal, it went from 0.8 to 1.9 N/m with the mesh and the thickness.", "The cut breaks 9.9 Rh–Sb (2.62 to 2.68 Å) bonds per nm², for the two new faces together.", "The slab is bare and stoichiometric. A learned potential (PET-OMat) chose its cut and starting positions, from which r²SCAN relaxed it. A reconstruction may have been missed, and no other thickness was tried.", "The values leave out spin–orbit coupling."], "caution": "The crystal's structure or ground state is in some doubt; see the notes after the results.", "values": {"surface_energy_J_per_m2": 1.04, "work_function_eV": 4.68, "tensile_surface_stress_averaged_over_directions_N_per_m": -0.1, "outer_atoms_move_out_from_slab_middle_A": {"Sb": 0.0}}, "structure": {"cell": {"a": 6.661, "b": 6.606, "c": 6.738, "beta": 116.21}, "sites": [["Rh", "4e", 0.2288, -0.0001, 0.2133], ["Sb", "4e", 0.1552, 0.1378, 0.8252], ["Sb", "4e", 0.349, 0.6357, 0.1274]], "relaxed_in": "r²SCAN", "starting_structure": "a measured one from the Crystallography Open Database", "slab": {"atoms": 24, "thickness_A": 13.2, "surface_cell": {"a": 6.66, "b": 6.74, "gamma": 116.2}}}, "ground_state": {"method": "r²SCAN", "program": "dft", "energy_above_hull_meV_per_atom": 0, "magnetic_order": "none"}, "notes_on_the_results": {"notes": ["The remaining notes are on the crystal's structure and ground state.", "In r²SCAN, a gap as narrow as this crystal's is often half the real one, or less."]}, "run_times": {"this_property": ["The learned potential PET-OMat, first guess at the structure, which DFT may not use (12 atoms): 7 s on 4 vCPUs (Intel Xeon).", "The learned potential PET-OMat, screening and relaxations of candidate slabs, 3 runs (at most 128 atoms): from 52 s (1 face) to 4.0 min (14 faces) on 16 vCPUs (AMD EPYC), summing to 5.7 min.", "r²SCAN relaxation in a fixed cell, 3 runs (24 atoms, 36 k-points, cell with vacuum): from 39 s to 55 s (both of those: 6 steps) on 16 vCPUs (AMD EPYC), summing to 2.2 min.", "r²SCAN single point, 6 runs: from 23 s (12 atoms, 891 k-points) to 59 s (24 atoms, 81 k-points, cell with vacuum) on 16 vCPUs (AMD EPYC), summing to 3.9 min.", "Together these used 3.2 vCPU-hours.", "These runs were for 3 cuts of its faces together."]}}